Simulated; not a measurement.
{"formula": "Ca2CuGa2", "space_group": "C2/m", "property": "orbital make-up of the electronic states", "method": {"name": "r²SCAN, with Löwdin's projections of the states", "program": "our DFT code", "known_error": "In our tests on 61 crystals, our DFT code and VASP agreed within 0.05 eV on a centre and 1 point on a share nine times in ten, but another choice of orbitals often changes a share by 10 to 60% of itself, and typically moves a centre by 0.1 eV, or by 0.3 for an early metal's d and 0.7 for a metal's p."}, "notes": ["Our DFT code projects the states on free atoms' orbitals, made orthogonal by Löwdin's method, and our own script averages over energy, so counts and shares are approximate.", "A shell's centre is the mean energy of the middle 80% of its filled states, over all its element's atoms, and its marks are the means around their 10% and 90% points. Its count includes its share of the bonds, so a formally empty shell has one too.", "Energies are from the Fermi level, and states are counted down to −12 eV, or −17 for Ga 4s and Ga 4p. A shell may have gaps between its marks, so its centre is a mean and needn't be a level. Weight in a distant band can pull a mark far out, and the centre too.", "Densities of states are of both spins, and are converged to about 5%, except beside narrow peaks and in dips. Those at the Fermi level are averaged over about 0.1 eV, so beside a steep edge they take in its tail.", "The rest of the states lies in shells that aren't named, such as most elements' outer s, or in no orbital, as between the atoms. Most metals' empty p shells aren't projected on, so their neighbours' counts and shares take in part of that weight.", "The empty d shell of Ca is projected on for the shares, and not for the counts.", "The d shell of Ca is wide enough to take in part of the neighbours' states, so its weight at the Fermi level can be too high."], "structure": {"cell": {"a": 10.404, "b": 4.456, "c": 10.82, "beta": 118.61}, "sites": [["Ca", "4i", 0.012, 0, 0.3331], ["Ca", "4i", 0.1972, 0, 0.1123], ["Cu", "4i", 0.2746, 0, 0.6464], ["Ga", "4i", 0.3507, 0, 0.4388], ["Ga", "4i", 0.4983, 0, 0.1168]], "relaxed_in": "r²SCAN", "starting_structure": "a calculated one from the Alexandria database"}, "values": {"filled_shells": {"Cu 3d": {"electrons_per_atom": 9.7, "centre_eV": -3.08, "lower_mark_eV": -3.5, "upper_mark_eV": -2.5}, "Ga 4s": {"electrons_per_atom": 1.5, "centre_eV": -6.09, "lower_mark_eV": -7.9, "upper_mark_eV": -2.1}, "Ga 4p": {"electrons_per_atom": 2.9, "centre_eV": -1.83, "lower_mark_eV": -4.9, "upper_mark_eV": -0.3}}, "states_at_the_fermi_level_per_eV_per_atom": 0.49, "mean_states_per_eV_per_atom_in_ranges_from_the_fermi_level": {"−1.5 to 0 eV": 0.54, "−0.3 to 0 eV": 0.59, "0 to 0.3 eV": 0.52, "0 to 1.5 eV": 0.45}, "shares_at_the_fermi_level_percent": {"Ga 4p": 54, "Ca 3d": 31, "Cu 3d": 4, "Ga 4s": 2, "the rest": 8}, "states_at_the_fermi_level_per_eV_per_atom_of_its_element": {"Ca 3d": 0.38, "Cu 3d": 0.1, "Ga 4s": 0.03, "Ga 4p": 0.66}}, "ground_state": {"method": "r²SCAN", "program": "our DFT code", "energy_above_hull_meV_per_atom": 20, "magnetic_order": "none"}, "notes_on_the_results": {"notes": ["Within 1.5 eV of the Fermi level the density of states, per eV and atom and averaged over about 0.1 eV, is highest (0.74) at the upper end of that range. Within 1.5 eV of the Fermi level it is lowest (0.27) at +1.20 eV."]}, "run_times": {"this_property": ["Our DFT code, r²SCAN single point with density of states, 2 runs (10 atoms, 9×9×9 k-mesh, 16×16×16 k-mesh for the density of states): 99 s to 1.9 min each on 16 vCPUs (AMD EPYC).", "Of these, the runs added for the analysis of the shells (methods run: r²SCAN) used 30 vCPU-minutes.", "Of these, the runs added for the analysis of the Fermi level (methods run: r²SCAN) used 26 vCPU-minutes.", "A calculation may also rest on runs that weren't added for it."]}}